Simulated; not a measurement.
{"formula": "Na3Mn2ZrSe6", "space_group": "C2/m", "property": "electric field gradients and quadrupole couplings", "method": {"name": "r²SCAN", "program": "dft", "known_error": "In our tests on 74 crystals, none a known magnet or with a U, 83 quadrupole couplings lay typically 10% from the measured ones, but small ones can be far off, and in four salts with nearly degenerate d orbitals Fe's Mössbauer splittings were mostly 1.6 to 3 times too large."}, "notes": ["The gradients are for atoms at rest. Vzz is the tensor's principal value of largest size. A coupling is the size of eQVzz/h, for the isotope's tabulated quadrupole moment Q (Stone, IAEA, INDC(NDS)-0833, 2021). A site's number counts its element's sites in the structure's order.", "The gradients are those of the magnetic state, whose order, uneven filling of the orbitals or slight distortion can give a site a gradient or an asymmetry that the structure's symmetry forbids. Where it makes a site's atoms differ, the largest is given. An NQR line leaves out the hyperfine field of that order, which would split it.", "The remaining notes are on the crystal's structure and ground state.", "Without a U, r²SCAN can turn an insulating sulfide or selenide with moments into a metal, as r²SCAN did GaV₄S₈ in our tests, though most such metals had no gap in HSE06 either.", "r²SCAN can give a metal moments that are too large, or that the real one lacks, and can choose the wrong order."], "caution": "Some of these results are doubtful; see the notes after them.", "structure": {"cell": {"a": 6.813, "b": 11.479, "c": 7.284, "beta": 108.71}, "sites": [["Na", "2a", 0, 0, 0], ["Na", "4g", 0, 0.3349, 0], ["Mn", "4h", 0, 0.1687, 0.5], ["Zr", "2d", 0, 0.5, 0.5], ["Se", "4i", 0.2303, 0, 0.7096], ["Se", "8j", 0.2332, 0.3312, 0.7193]], "relaxed_in": "r²SCAN", "starting_structure": "a calculated one from the Alexandria database"}, "values": {"sites": {"Na1": {"Vzz_1e21_V_per_m2": -0.32, "asymmetry": 0.1, "Vzz_axis": "at 44° to its shortest bond (to Se)", "isotope": "23Na", "quadrupole_coupling_size_MHz": 0.816, "highest_NQR_line_MHz": 0.409}, "Na2": {"Vzz_1e21_V_per_m2": -0.33, "asymmetry": 0.5, "Vzz_axis": "at 57° to its shortest bond (to Se)", "isotope": "23Na", "quadrupole_coupling_size_MHz": 0.832, "highest_NQR_line_MHz": 0.433}, "Mn": {"Vzz_1e21_V_per_m2": 0.63, "asymmetry": 0.03, "isotope": "55Mn", "quadrupole_coupling_size_MHz": 5.01, "highest_NQR_line_MHz": 1.5}, "Zr": {"Vzz_1e21_V_per_m2": 2.78, "asymmetry": 0.09, "isotope": "91Zr", "quadrupole_coupling_size_MHz": 11.8, "highest_NQR_line_MHz": 3.55}, "Se1": {"Vzz_1e21_V_per_m2": 6.64, "asymmetry": 0.76}, "Se2": {"Vzz_1e21_V_per_m2": 7.42, "asymmetry": 0.75}}}, "ground_state": {"method": "r²SCAN", "program": "dft", "energy_above_hull_meV_per_atom": 19, "magnetic_order": "ferromagnetic"}, "notes_on_the_results": {"notes": ["At Mn, Zr, Se1 and Se2, a coarser mesh of k-points may change the gradient by up to a quarter, or by 0.04 × 10²¹ V/m² where it is small.", "The remaining notes are on the crystal's structure and ground state.", "The ground state's Fermi level lies about 0.4 eV below a gap of about 0.7 eV, with 1 hole between them for every 12 atoms."]}, "run_times": {"this_property": ["r²SCAN single point with electric field gradients, 2 runs (12 atoms, spin-polarised): 74 s (360 k-points) and 2.1 min (800 k-points) on 16 vCPUs (Intel Xeon)."]}}